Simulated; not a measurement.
{"formula": "BiPaS3", "space_group": "P2_1/m", "property": "relaxed structure and formation energy", "method": {"name": "r²SCAN+rVV10", "program": "dft", "known_error": "On compounds of Pa to Cm in our tests, with or without rVV10, it missed over 50 measured formation enthalpies by 0.07 to 0.08 eV per atom and 147 volumes by 2.2% on average. Its competing phases and elements may have used any of our builds. Put on one zero, their energies agreed within 0.13 meV per atom in nine of ten, but about one magnetic run in fifty ended in another state."}, "notes": ["The hull is built from a list of measured and predicted phases of these elements, in the same method. Most of those were relaxed by a learned potential and then loosely by DFT, which in a few left the potential's cell as it was.", "In our tests the cohesive energies of Th to Cm missed by up to 1 eV per atom.", "Without spin–orbit coupling, which lowers free atoms of Tl, Pb, Bi and Po, the cohesive energy is too high.", "A label such as S1 counts that element's sites, in the structure's order.", "Our list of phases has no other structure of this formula, so none was compared.", "Few compounds of Pa have been made, so a missing competing phase is likelier than usual.", "Protactinium has no stable isotope, so this crystal is radioactive.", "Without spin–orbit coupling, the gap in r²SCAN+rVV10 of a compound of Pb, Bi or Po can be far wider than the real one, as it is in PbTe and Bi₂Te₃."], "caution": "Some of these results are doubtful; see the notes after them.", "values": {"formation_energy_eV_per_atom": -1.275, "energy_above_hull_meV_per_atom": 44, "cohesive_energy_eV_per_atom": 5.0, "band_gap_eV": 0.06, "gap_is_direct": false, "least_direct_gap_eV": 0.12, "density_g_per_cm3": 7.23, "volume_Å3_per_atom": 24.61, "magnetic_order": "none", "formation_energy_with_spin_orbit_eV_per_atom": -1.281, "band_gap_with_spin_orbit_eV": 0.0, "states_at_fermi_level_with_spin_orbit_per_eV_per_atom": null, "dimensions_of_bonding": 3, "is_polar": false, "nearest_neighbours_Å": {"Bi–S": 2.64, "Pa–S": 2.75}, "neighbours": {"Bi": "4 S (1 at 2.64, 1 at 3.08 and 2 at 3.37 Å) and 2 Bi at 3.02 Å [BiS₄, all to one side, with angles of 62, 72, 109 and 169°]", "Pa": "8 S at 2.75 to 2.82 Å", "S1": "3 Pa (2 at 2.75 and 1 at 2.82 Å) and 1 Bi at 3.08 Å", "S2": "1 Bi at 2.64 Å and 2 Pa at 2.78 Å", "S3": "3 Pa at 2.77 Å and 2 Bi at 3.37 Å"}, "shortest_distances_of_other_pairs_Å": {"Pa–Pa": 3.95}, "lowest_mixture_of_other_formulas": [{"formula": "Pa2S5", "space_group": "C2/c", "share_of_atoms": 0.7, "formation_energy_eV_per_atom": -1.776, "structure_is_from": "Alexandria"}, {"formula": "Bi2S3", "space_group": "Pnma", "share_of_atoms": 0.167, "formation_energy_eV_per_atom": -0.454, "structure_is_from": "the Materials Project"}, {"formula": "Bi", "share_of_atoms": 0.133}], "energy_above_that_mixture_meV_per_atom": 44}, "structure": {"cell": {"a": 7.406, "b": 3.953, "c": 8.869, "beta": 108.54}, "sites": [["Bi", "2e", 0.1591, 0.25, 0.0684], ["Pa", "2e", 0.7153, 0.25, 0.4004], ["S", "2e", 0.0935, 0.25, 0.3946], ["S", "2e", 0.2838, 0.25, 0.8205], ["S", "2e", 0.5588, 0.25, 0.6457]], "relaxed_in": "r²SCAN+rVV10", "before_relaxation": {"source": "a calculated one from the Alexandria database", "space_group": "P2_1/m", "cell": {"a": 7.612, "b": 3.887, "c": 8.931, "beta": 107.44}, "sites": [["Bi", "2e", 0.1638, 0.25, 0.0725], ["Pa", "2e", 0.7186, 0.25, 0.4041], ["S", "2e", 0.0942, 0.25, 0.3933], ["S", "2e", 0.2766, 0.25, 0.8162], ["S", "2e", 0.5541, 0.25, 0.6463]]}}, "notes_on_the_results": {"notes": ["DFT reaches this structure both by itself and after a learned potential has taken the relaxation's first steps. No distortion of lower symmetry was looked for, except any that an order of spins or orbitals brings, so the crystal may be unstable against one.", "The values with spin–orbit coupling rest on a further run, with no atom moved. All the others leave it out. With Pa to Cm we haven't tested the coupling's effect on the formation energy against measurement, and it can differ much between functionals and between programs. The states vary steeply with energy near the Fermi level, so their average can be far from the density at that level itself.", "With a gap as narrow as this crystal's, r²SCAN+rVV10 can put the wrong valley lowest, as it does in Ge.", "Through its 4 S, Bi shares edges with 3 Pa, and corners with 2 Bi (Bi–S–Bi 72°) and 5 Pa. Through its 8 S, Pa shares faces with 2 Pa, edges with 3 Bi and 4 Pa, and corners with 5 Bi.", "The formation energy is relative to rhombohedral Bi, tetragonal Pa and orthorhombic S₈.", "No moments survive from a start with parallel spins. The first, coarse run had moments, which died in the relaxation.", "The band gap is indirect, from Γ to a point near k = (0.02, 0.44, 0.27). The least direct gap lies at the zone-boundary point k = (0, 0, 0.5). Here k is in the reciprocal axes of the conventional cell.", "With spin–orbit coupling it has no gap, as the valence and conduction bands overlap by at least 0.16 eV."]}, "run_times": {"relaxation_and_ground_state": ["The learned potential PET-MAD, first guess at the structure, which DFT may not use (10 atoms): 13 s on 4 vCPUs (Intel Xeon).", "r²SCAN+rVV10 single point, 3 runs (10 atoms): from 8 s (36 k-points, spin-polarised) to 14 s (120 k-points) on 4 vCPUs, summing to 30 s.", "r²SCAN+rVV10 single point, 3 runs (10 atoms): from 6 s (168 k-points, light settings) to 11 s (378 k-points) on 16 vCPUs (Intel Xeon), summing to 26 s.", "r²SCAN+rVV10 relaxation, 4 runs (10 atoms, spin-polarised): from 11 s (60 k-points, 7 steps) to 28 s (160 k-points, 9 steps) on 16 vCPUs, summing to 77 s.", "r²SCAN+rVV10 single point with band energies, 3 runs (10 atoms, 168 k-points): from 7 s (bands at 54 k-points) to 15 s (bands at 271 k-points) on 16 vCPUs, summing to 30 s.", "r²SCAN+rVV10+SOC single point with band energies (10 atoms, 120 k-points, bands at 15 k-points): 14 s on 16 vCPUs (Intel Xeon).", "r²SCAN+rVV10+SOC single point with density of states (10 atoms, 80 k-points, 640-point k-mesh for the density of states): 25 s on 16 vCPUs (Intel Xeon).", "Together these used 49 vCPU-minutes."]}}